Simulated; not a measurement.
{"formula": "Ta4AlC3", "space_group": "P6_3/mmc", "property": "electron–phonon coupling and superconductivity", "method": {"name": "Harmonic phonons and their coupling to the electrons by linear response in r²SCAN, without spin–orbit coupling, and then the isotropic Eliashberg equations, with an assumed μ* of 0.13, the conventional value (arXiv:cond-mat/9604124), which we take at the phonons' root mean square energy", "program": "dft", "known_error": "In our tests on 39 superconductors it gave 0.3 to 5.5 times the measured transition temperature, and typically 1.3 times, on 20 its λ was typically 1.5 times the value inferred from experiment, and a few metals that hardly superconduct, or don't, got transitions of up to 12 K."}, "notes": ["The mesh of phonons stands for a supercell 13 Å wide. The electrons' smearing of 0.4 eV, with which the phonons were calculated, can hide a weak charge-density wave. For the sums over the Fermi surface, the phonons and their coupling were interpolated onto a much denser mesh.", "Spin–orbit coupling is left out, which may matter with Ta.", "Our own script gets the gap at 0 K, which is Δ and not 2Δ, from the isotropic transition by Mitrović's fit, the coherence length from that gap, and the penetration depth from λ and the plasma energy, as means over directions for a crystal without defects."], "caution": "The crystal's structure or ground state is in some doubt; see the notes after the results.", "values": {"electron_phonon_coupling_lambda": 0.55, "lambda_by_the_element_that_moves": {"Ta": 0.38, "Al": 0.04, "C": 0.12}, "three_lowest_branches_share_of_lambda_percent": 13, "most_strongly_coupled_share_of_the_zone_that_gives_half_of_lambda_percent": 44, "superconducting_temperature_K": 2.7, "superconducting_temperature_at_other_mu_star_K": {"0.10": 4.2, "0.16": 1.6}, "superconducting_temperature_anisotropic_K": 3.0, "superconducting_temperature_by_mcmillans_formula_K": 3.2, "superconducting_temperature_by_allen_and_dynes_formula_K": 3.3, "superconducting_gap_meV": 0.41, "gap_spread_percent": 33, "london_penetration_depth_nm": 70, "coherence_length_nm": 140, "sommerfeld_coefficient_with_phonon_enhancement_mJ_per_K2_per_mol_of_formula_units": 10, "states_of_both_spins_at_fermi_level_per_eV_per_atom": 0.34, "plasma_energy_eV": 3.5, "root_mean_square_fermi_speed_1e6_m_per_s": 0.42, "coupling_weighted_logarithmic_mean_phonon_energy_meV": 24, "coupling_weighted_root_mean_square_phonon_energy_meV": 41, "lambda_times_mean_square_phonon_energy_meV2": 910, "phonon_energy_below_which_half_of_lambda_lies_meV": 20, "highest_phonon_energy_meV": 86}, "structure": {"cell": {"a": 3.125, "c": 24.167}, "sites": [["Ta", "4e", 0, 0, 0.1574], ["Ta", "4f", "1/3", "2/3", 0.0553], ["Al", "2c", "1/3", "2/3", 0.25], ["C", "2a", 0, 0, 0], ["C", "4f", "1/3", "2/3", 0.6079]], "relaxed_in": "r²SCAN", "starting_structure": "a measured one from the Crystallography Open Database"}, "ground_state": {"method": "r²SCAN", "program": "dft", "energy_above_hull_meV_per_atom": 4, "magnetic_order": "none"}, "notes_on_the_results": {"notes": ["The anisotropic transition temperature is from equations that let the gap vary over the Fermi surface, and follow the density of states away from the Fermi level. At a quarter of that temperature, the middle 90% of the states at the Fermi level have gaps of 0.39 to 0.53 meV, a spread of 33% of their mean.", "With an eighth of the points on the mesh for the Fermi surface, λ comes out within 1%, and the transition within 0.1 K. The density of states on the mesh for the Fermi surface is 4% below the converged one, so λ is probably about as much too low. The figure that is given for the states at the Fermi level is the converged one, and not the mesh's. The phonons' own mesh wasn't refined. At q = (0, 0, 0.5) and q = (0.5, 0, 0.5) in the reciprocal axes of the cell that is given, where a distortion would double the primitive cell, the phonons are merely interpolated, so an instability there could be missed.", "The remaining notes are on the crystal's structure and ground state.", "Learned potentials relaxed some other structures of this formula and put them higher, and DFT didn't calculate them, so one may still be lower."]}, "run_times": {"this_property": ["r²SCAN single point, 2 runs (16 atoms): 6 s (64 k-points) and 15 s (512 k-points) on 4 vCPUs (AMD EPYC).", "r²SCAN relaxation (16 atoms, 288 k-points, 3 steps): 7 s on 16 vCPUs (AMD EPYC).", "r²SCAN DFPT electron–phonon coupling with its ground state, Boltzmann resistivity and Eliashberg equations (16 atoms, 432 k-points, 16-point q-mesh, 8,192-point fine k- and q-mesh): 52 min on 60 vCPUs (Intel Xeon).", "Together these used 52 vCPU-hours."]}}